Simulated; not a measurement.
{"formula": "Sc3C4", "space_group": "P4/mnc", "property": "electric field gradients and quadrupole couplings", "method": {"name": "r²SCAN", "program": "dft", "known_error": "In our tests on 74 crystals, 83 quadrupole couplings of various elements lay typically 10% from the measured ones, and within 25% four times in five, though small ones can be far off."}, "notes": ["The gradients are for atoms at rest. Vzz is the tensor's principal value of largest size. A coupling is the size of eQVzz/h, for the isotope's tabulated quadrupole moment Q (Stone, IAEA, INDC(NDS)-0833, 2021). A site's number counts its element's sites in the structure's order."], "caution": "Some of these results are doubtful; see the notes after them.", "structure": {"cell": {"a": 7.502, "c": 15.034}, "sites": [["Sc", "2a", 0, 0, 0], ["Sc", "4e", 0, 0, 0.3123], ["Sc", "8h", 0.1985, 0.4032, 0], ["Sc", "16i", 0.1, 0.7127, 0.1434], ["C", "4e", 0, 0, 0.1569], ["C", "4e", 0, 0, 0.4574], ["C", "8g", 0.3502, 0.8502, 0.25], ["C", "8h", 0.1063, 0.6966, 0], ["C", "16i", 0.0975, 0.3071, 0.3322]], "relaxed_in": "r²SCAN", "starting_structure": "a calculated one from the Materials Project"}, "values": {"sites": {"Sc1": {"Vzz_1e21_V_per_m2": -1.34, "asymmetry": 0.0, "Vzz_axis": "along c (towards a neighbouring C)", "isotope": "45Sc", "quadrupole_coupling_size_MHz": 7.14, "highest_NQR_line_MHz": 1.53}, "Sc2": {"Vzz_1e21_V_per_m2": -7.46, "asymmetry": 0.0, "Vzz_axis": "along c (towards a neighbouring C)", "isotope": "45Sc", "quadrupole_coupling_size_MHz": 39.7, "highest_NQR_line_MHz": 8.51}, "Sc3": {"Vzz_1e21_V_per_m2": 5.38, "asymmetry": 0.9, "Vzz_axis": "along c (towards a neighbouring C)", "isotope": "45Sc", "quadrupole_coupling_size_MHz": 28.6, "highest_NQR_line_MHz": 5.6}, "Sc4": {"Vzz_1e21_V_per_m2": -2.58, "asymmetry": 0.55, "Vzz_axis": "towards a neighbouring C", "isotope": "45Sc", "quadrupole_coupling_size_MHz": 13.7, "highest_NQR_line_MHz": 2.85}, "C1": {"Vzz_1e21_V_per_m2": 0.41, "asymmetry": 0.0}, "C2": {"Vzz_1e21_V_per_m2": -5.55, "asymmetry": 0.0}, "C3": {"Vzz_1e21_V_per_m2": -4.25, "asymmetry": 0.01}, "C4": {"Vzz_1e21_V_per_m2": -1.07, "asymmetry": 0.69}, "C5": {"Vzz_1e21_V_per_m2": -1.05, "asymmetry": 0.22}}}, "ground_state": {"method": "r²SCAN", "program": "dft", "energy_above_hull_meV_per_atom": 0, "magnetic_order": "none"}, "notes_on_the_results": {"notes": ["At C1, C2, C3, C4 and C5, a coarser mesh of k-points may change the gradient by up to a quarter, or by 0.04 × 10²¹ V/m² where it is small.", "Where the asymmetry is near 1, Vzz's sign and axis say little."]}, "run_times": {"this_property": ["r²SCAN single point with electric field gradients, 2 runs (70 atoms): 16 s (64 k-points) and 33 s (128 k-points) on 16 vCPUs (AMD EPYC)."]}}